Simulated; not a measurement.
{"formula": "CsCuFe2Br8", "space_group": "C2/m", "property": "refractive index and optical absorption", "method": {"name": "r²SCAN+U+rVV10 by independent particles, moved to HSE06's gap, without excitons, local fields, phonons or spin–orbit coupling", "program": "dft", "known_error": "We have no test on magnets, and in our tests on 54 other crystals with direct gaps over 1.2 eV, it missed the refractive index measured below the gap by 3% on average."}, "notes": ["The onsets share the error of HSE06's gap. In our tests on 44 magnetic insulators of 3d metals, HSE06 missed the measured gap, mostly an edge of absorption, by 0.7 eV on average, and was usually too wide.", "The remaining notes are on the crystal's structure and ground state.", "r²SCAN binds monovalent Cu in halides too weakly against divalent Cu and the metal, by 0.3 to 0.5 eV for each Cu atom in our tests against measurement. So it makes the real CuCl, CuBr and CuI unstable, and halides with less Cu too stable.", "In our tests on five chlorides and bromides, the gap in r²SCAN with a U was up to 1.5 eV too narrow.", "r²SCAN+U+rVV10 can choose the wrong magnetic order, or give one to a crystal that really has none."], "caution": "Some of these results are doubtful; see the notes after them.", "structure": {"cell": {"a": 10.623, "b": 7.479, "c": 9.894, "beta": 101.62}, "sites": [["Cs", "2a", 0, 0, 0], ["Cu", "2c", 0, 0, 0.5], ["Fe", "4i", 0.3977, 0, 0.7037], ["Br", "4i", 0.2371, 0, 0.5005], ["Br", "4i", 0.325, 0, 0.9136], ["Br", "8j", 0.035, 0.2503, 0.6982]], "relaxed_in": "r²SCAN+U+rVV10 (U = 2.5 eV on Fe)", "starting_structure": "a calculated one from the Alexandria database"}, "values": {"refractive_index_at_long_wavelengths": 2.12, "electronic_permittivity": 4.49, "refractive_index_at_589_nm": 2.72, "refractive_index_at_589_nm_by_polarisation": {"at 28° from c": 2.22, "along b": 3.02, "at 39° from a": 3.1}, "birefringence_at_long_wavelengths": 0.169, "birefringence_at_589_nm": 0.883, "abbe_number": null, "onset_of_direct_absorption_at_1_per_μm_eV": 1.85, "onset_above_band_gap_eV": 0.04, "onset_of_direct_absorption_at_10_per_μm_eV": 1.97, "direct_absorption_at_589_nm_per_μm": 22, "efficiency_of_an_ideal_solar_cell_0.5_μm_thick_by_direct_absorption_percent": 25.2}, "ground_state": {"method": "r²SCAN+U+rVV10", "program": "dft", "energy_above_hull_meV_per_atom": 79, "magnetic_order": "antiferromagnetic"}, "notes_on_the_results": {"notes": ["Every transition is moved up by 1.03 eV, which makes the least direct gap 1.85 eV, as in HSE06. The band gap in HSE06 is 1.82 eV, and without phonons nothing is absorbed between the two.", "The transition across r²SCAN+U+rVV10's least direct gap is weak: its Kane energy 2|p|²/m is 0.05 eV, as a mean over polarisations. No transition at that point up to 3.0 eV higher has a mean Kane energy of 1 eV.", "Some polarisation reaches 1 per μm at 1.85 eV, and at 2.00 eV all of them do, a spread of 0.14 eV. The first polarisation lies at 37° from a and the last at 33° from c, 74° apart.", "Up to 9 eV, the mean ε₂, smoothed by 0.1 eV, has peaks of 6.6 at 2.2 eV, 2.5 at 4.0 eV and 1.4 at 5.5 eV.", "Light of 589 nm lies above the direct gap, so the index there is the real part of a complex one, which we haven't tested and which can change fast with the wavelength. The mean index doesn't rise from 656 nm to 486, where it is 2.85 and 1.49, so it has no Abbe number.", "Sunlight (AM1.5G) offers 19.2 mA/cm² above the band gap of 1.82 eV, of which a film 500 nm thick on a mirror, with no reflection at its front, absorbs 18.1. With only the radiative loss of a perfect absorber with that gap, a film's efficiency would be 25.2%. That is as uncertain as the absorption near the edge.", "The shift exceeds the gap that it corrects, so the strength of the absorption near the edge is uncertain. Where that absorption is strong, the index is uncertain too, even at long wavelengths. In a magnet one shift for all transitions is crude, and those within an ion's own shell, which colour many such crystals, are missing."]}, "run_times": {"this_property": ["HSE06 single point with band energies (24 atoms, 12 k-points, bands at 8 k-points, spin-polarised): 88 s on 32 vCPUs (Intel Xeon).", "r²SCAN+U+rVV10 single point with independent-particle optics (24 atoms, 54 k-points, 269 bands, k·p interpolation between the k-points, spin-polarised): 5.9 min on 16 vCPUs (Intel Xeon).", "r²SCAN+U+rVV10 single point with independent-particle optics (24 atoms, 54 k-points, 1 k-point for the optics, 59 empty bands, spin-polarised): 2.4 min on 16 vCPUs (Intel Xeon).", "Together these used 3.0 vCPU-hours."]}}